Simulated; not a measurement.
{"formula": "Fe2Ir3", "space_group": "R-3m", "property": "plasma frequency and Fermi velocity", "method": {"name": "r²SCAN", "program": "The DFT code and BoltzTraP2 26.3.1", "known_error": "In our tests on 28 metals, its plasma frequencies missed the measured ones by 13% in the median and were mostly too high, most of all in the magnets Fe and FeSn, at 1.7 and 2.6 times the measured."}, "notes": ["BoltzTraP2 interpolated the bands from 299 irreducible k-points. The sums over the Fermi surface are at 300 K, without spin–orbit coupling. The plasma frequency is Drude's, unscreened. All electrons are taken to have one mean free path λ, which isn't calculated. Correlations that make electrons heavier are left out.", "These are the figures of the magnetic order that is given, and can change much with that order.", "The remaining notes are on the crystal's structure and ground state.", "r²SCAN puts the magnetic metals Cr, Fe and Co too low in energy beside many of their compounds, so one that has been made can seem unstable, most of all where that element is among its competing phases.", "r²SCAN can give a metal moments that are too large, or that the real one lacks, and can choose the wrong order."], "values": {"plasma_frequency_eV": 5.96, "rms_fermi_velocity_1e5_m_per_s": 4.6, "resistivity_times_mean_free_path_1e-16_ohm_m2": 7.25, "lowest_plasma_frequency_eV": 2.94, "highest_plasma_frequency_eV": 6.99, "resistivity_times_mean_free_path_along_best_axis_1e-16_ohm_m2": 5.59, "resistivity_times_mean_free_path_along_worst_axis_1e-16_ohm_m2": 17.9}, "structure": {"cell": {"a": 2.697, "c": 32.188}, "sites": [["Fe", "6c", 0, 0, 0.3991], ["Ir", "3a", 0, 0, 0], ["Ir", "6c", 0, 0, 0.2025]], "relaxed_in": "r²SCAN", "starting_structure": "a calculated one from the Alexandria database"}, "ground_state": {"method": "r²SCAN", "program": "dft", "energy_above_hull_meV_per_atom": 88, "magnetic_order": "antiferromagnetic"}, "notes_on_the_results": {"notes": ["The plasma frequency is 6.99 eV in the ab plane and 2.94 along c, with a root mean square of 5.96. On their own k-mesh, these sums have 0.87 states per eV and atom at the Fermi level.", "The resistivity times λ is 5.59 × 10⁻¹⁶ Ω m² in the ab plane and 17.9 along c, with a harmonic mean of 7.25."]}, "run_times": {"this_property": ["r²SCAN single point with band energies, 3 runs (5 atoms, 1,568 k-points, spin-polarised): from 13 s (bands at 132 k-points) to 20 s (bands at 320 k-points) on 16 vCPUs (AMD EPYC), summing to 47 s.", "BoltzTraP2, band interpolation and Boltzmann transport, 2 runs (5 atoms, 16 bands): 15 s (132 irreducible k-points) and 16 s (299 irreducible k-points) on 4 vCPUs (AMD EPYC).", "Together these used 15 vCPU-minutes."]}}